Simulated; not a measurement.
{"formula": "Mg2ZrS4", "space_group": "P4_122", "property": "refractive index and optical absorption", "method": {"name": "r²SCAN by independent particles, moved to HSE06's gap, without excitons, local fields, phonons or spin–orbit coupling", "program": "dft", "known_error": "In our tests on 54 crystals with direct gaps over 1.2 eV, it missed the refractive index measured below the gap by 3% on average, while Abbe numbers were about a quarter too high, and absorption near the edge was often only half the measured."}, "notes": ["The onsets share the error of HSE06's gap. In our tests on 150 semiconductors to which it gave 1 to 4 eV, HSE06 missed the measured gap by 0.3 eV on average, and was up to about 1 eV too narrow in ionic ones.", "The remaining notes are on the crystal's structure and ground state.", "The gap in r²SCAN is typically 20 to 30% too narrow, by our tests."], "structure": {"cell": {"a": 7.562, "c": 10.611}, "sites": [["Mg", "4a", 0, 0.2461, 0], ["Mg", "4c", 0.2494, 0.2494, 0.375], ["Zr", "4b", 0.5, 0.2359, 0], ["S", "8d", 0.0158, 0.2516, 0.7555], ["S", "8d", 0.2552, 0.4844, 0.9919]], "relaxed_in": "r²SCAN", "starting_structure": "a calculated one from the Alexandria database"}, "values": {"refractive_index_at_long_wavelengths": 2.41, "electronic_permittivity": 5.79, "refractive_index_at_589_nm": 2.59, "refractive_index_at_589_nm_by_polarisation": {"across c": 2.59, "along c": 2.6}, "birefringence_at_long_wavelengths": 0.005, "birefringence_at_589_nm": 0.006, "abbe_number": null, "onset_of_direct_absorption_at_1_per_μm_eV": 2.89, "onset_above_band_gap_eV": 0.49, "onset_of_direct_absorption_at_10_per_μm_eV": 3.31, "direct_absorption_at_589_nm_per_μm": 0, "efficiency_of_an_ideal_solar_cell_0.5_μm_thick_by_direct_absorption_percent": 6.0}, "ground_state": {"method": "r²SCAN", "program": "dft", "energy_above_hull_meV_per_atom": 22, "magnetic_order": "none"}, "notes_on_the_results": {"notes": ["Every transition is moved up by 0.53 eV, which makes the least direct gap 2.40 eV, as in HSE06. That is also its band gap.", "The transition across r²SCAN's least direct gap, at Γ, is forbidden or nearly so: its Kane energy 2|p|²/m is under 0.01 eV. The first transition at that point whose mean Kane energy is 1 eV or more lies 1.07 eV higher.", "Direct absorption that is under 1 per μm, but can still matter in a thick piece, begins at the least direct gap of 2.40 eV.", "Some polarisation reaches 1 per μm at 2.78 eV, and at 2.97 eV all of them do, a spread of 0.19 eV. By axis, it is first reached at 2.97 eV across c and 2.78 eV along c.", "Up to 9 eV, the mean ε₂, smoothed by 0.1 eV, has peaks of 7.9 at 4.0 eV, 7.0 at 6.1 eV and 6.5 at 8.1 eV.", "The mean index rises by 0.1868 from 656 to 486 nm, for an Abbe number of 8.5, which doesn't count, since the crystal absorbs at or near those wavelengths.", "Sunlight (AM1.5G) offers 7.5 mA/cm² above the band gap of 2.40 eV, of which a film 500 nm thick on a mirror, with no reflection at its front, absorbs 3.1. With only the radiative loss of a perfect absorber with that gap, a film's efficiency would be 6.0%."]}, "run_times": {"this_property": ["HSE06 single point with band energies (28 atoms, 3×3×3 k-mesh, bands at 5 k-points): 53 s on 16 vCPUs (AMD EPYC).", "r²SCAN single point with independent-particle optics (28 atoms, 36 k-points, 18-point k-mesh for the optics, 246 bands, k·p interpolation between the k-points): 1.8 min on 4 vCPUs (AMD EPYC).", "r²SCAN single point with independent-particle optics (28 atoms, 36 k-points, 1 k-point for the optics, 66 empty bands): 48 s on 4 vCPUs (AMD EPYC).", "Together these used 25 vCPU-minutes."]}}